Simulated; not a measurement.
{"formula": "ZrFe2P2", "space_group": "I4/mmm", "property": "Bader charges", "method": {"name": "r²SCAN, with Bader's analysis of the density", "program": "our DFT code", "known_error": "In our tests on over 100 crystals, our DFT code's and VASP's mean charges of an element differed by 0.01 e in the median, and by about 0.3 e at most, in perchlorates, where our DFT code's match a calculation with all the electrons."}, "notes": ["A Bader charge is not an oxidation state: in a salt it's usually smaller, and in an alloy it also counts how the atoms share the space.", "Our own script averages the atoms' charges, and gives any maximum of the density on a bond between two like atoms of a non-metal or metalloid to those atoms.", "Electrons between the atoms, as in an electride, count as an atom's unless the density has a maximum there.", "The remaining notes are on the crystal's structure and ground state.", "r²SCAN puts the magnetic metals Cr, Fe and Co too low in energy beside many of their compounds, so one that has been made can seem unstable, most of all where that element is among its competing phases.", "In square sheets of Fe in tetrahedra, r²SCAN gives moments that are too large, and often a gap. Real crystals with such sheets are mostly metals, with smaller moments or, as in FeSe and LiFeAs, no magnetic order."], "caution": "The crystal's structure or ground state is in some doubt; see the notes after the results.", "structure": {"cell": {"a": 3.705, "c": 9.18}, "sites": [["Zr", "2a", 0, 0, 0], ["Fe", "4d", 0, 0.5, 0.25], ["P", "4e", 0, 0, 0.3737]], "relaxed_in": "r²SCAN", "starting_structure": "a calculated one, made by putting other elements into a structure from the Materials Project or the Crystallography Open Database and relaxing it with the learned potential PET-OMat"}, "values": {"mean_charges_e": {"Zr": 1.73, "Fe": 0.01, "P": -0.88}, "mean_basin_volumes_Å3": {"Zr": 12.9, "Fe": 10.4, "P": 14.6}}, "ground_state": {"method": "r²SCAN", "program": "our DFT code", "energy_above_hull_meV_per_atom": 46, "magnetic_order": "antiferromagnetic", "kind_of_order_is_decided_in_this_method": false}, "notes_on_the_results": {"notes": ["The remaining notes are on the crystal's structure and ground state.", "The magnetic order is undecided, since the lowest states are too close to rank with confidence. DFT often gives a metal weak moments that the real one lacks, so this one's may not be real."]}, "run_times": {"this_property": ["Our DFT code, r²SCAN single point with Bader charges (10 atoms, 784 k-points, spin-polarised): 21 s on 16 vCPUs (AMD EPYC)."]}}